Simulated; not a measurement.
{"formula": "HoNiB4", "space_group": "I4/mmm", "property": "surface energy and work function", "of": {"face": "(1 0 1)", "terminations": ["2 B, with 2 Ni at 0.45 Å beneath it as cut", "NiB2, with Ho at 0.14 Å beneath it as cut"]}, "method": {"name": "r²SCAN on a slab", "program": "our DFT code", "known_error": "In our r²SCAN tests, work functions were 0.2 eV too low on average and up to 0.7 (37 faces of 16 crystals), and five elements' mean surface energies within 21% of measurement; compounds' are untested."}, "notes": ["The slab has no spin, so any moment that Ni would take up at the face is left out.", "The surface stress is rough: in our test on one face of a metal, it went from 0.8 to 1.9 N/m with the mesh and the thickness.", "The cut breaks 28.4 Ho–B (2.75 to 2.86 Å), 14.2 Ho–Ni (2.94 to 3.03 Å), 14.2 Ni–B (2.06 to 2.17 Å), 9.5 B–B (1.74 Å) and 4.7 Ni–Ni (2.41 Å) bonds per nm², for the two new faces together.", "The slab's two sides differ, so its energy and stress are their means, and any pair of numbers is in the order of the terminations.", "The slab is bare and stoichiometric. A learned potential (PET-OMat) chose its cut and starting positions, from which r²SCAN relaxed it, with its middle held. A reconstruction may have been missed, and no other thickness was tried.", "The remaining notes are on the crystal's structure and ground state.", "Ho is calculated as trivalent, with its 4f electrons held in the core, so their moment and levels are left out. Its PAW file is pslibrary's, regenerated with an added f projector that was set by agreement with VASP."], "values": {"mean_surface_energy_J_per_m2": 2.66, "work_function_eV": [5.23, 3.35], "mean_tensile_surface_stress_averaged_over_directions_N_per_m": 2.2, "outer_atoms_move_out_from_slab_middle_A": [{"B": -0.23}, {"Ni": -0.14, "B": -0.07}]}, "structure": {"cell": {"a": 7.482, "c": 8.476}, "sites": [["Ho", "4d", 0, 0.5, 0.25], ["Ho", "4e", 0, 0, 0.2961], ["Ni", "8i", 0.2276, 0, 0], ["B", "16l", 0.2238, 0.3883, 0], ["B", "16m", 0.2327, 0.2327, 0.1526]], "relaxed_in": "r²SCAN", "starting_structure": "a calculated one from the Materials Project", "slab": {"atoms": 48, "thickness_A": 11.2, "surface_cell": {"a": 6.78, "b": 6.78, "gamma": 67.0}}}, "ground_state": {"method": "r²SCAN", "program": "our DFT code", "energy_above_hull_meV_per_atom": 0, "magnetic_order_without_4f_moments": "none"}, "notes_on_the_results": {"notes": ["Another cut of this face gives 2.66 J/m², as the mean of its two sides."]}, "run_times": {"this_property": ["The learned potential PET-OMat, first guess at the structure, which DFT may not use (24 atoms): 8 s on 4 vCPUs (AMD EPYC).", "The learned potential PET-OMat, screening and relaxations of candidate slabs, 4 runs: from 2.4 min (at most 112 atoms, 1 face) to 5.5 min (at most 112 atoms, 7 faces) on 16 vCPUs (AMD EPYC), summing to 16 min.", "Our DFT code, r²SCAN relaxation in a fixed cell, 5 runs (cell with vacuum): from 33 s (48 atoms, 36 k-points, 6 steps) to 2.5 min (96 atoms, 18 k-points, 8 steps) on 16 vCPUs (AMD EPYC), summing to 6.1 min.", "Our DFT code, r²SCAN single point, 9 runs: from 26 s (24 atoms, 768 k-points) to 2.0 min (96 atoms, 32 k-points, cell with vacuum) on 16 vCPUs (AMD EPYC), summing to 11 min.", "Together these used 8.9 vCPU-hours.", "These runs were for 5 cuts of its faces together."]}}